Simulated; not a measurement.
{"formula": "CaYFe2O6", "space_group": "Pmn2_1", "property": "band gap", "method": {"name": "HSE06, without phonons or spin–orbit coupling", "program": "dft", "known_error": "In our tests on 44 magnetic insulators of 3d metals, HSE06 missed the measured gap, mostly an edge of absorption, by 0.7 eV on average, and was usually too wide."}, "notes": ["HSE06's band edges were sought on its k-mesh, at points where the ground state's bands lie at or near their edges, and where its own levels pointed to a narrower gap. So a place that symmetry doesn't fix is usually taken from those bands, and is only rough.", "HSE06 can hold up moments and open a false gap in a compound that is really a metal, as many with one d electron or a mixed valence are.", "Coordinates of k are in the reciprocal axes of the conventional cell.", "The remaining notes are on the crystal's structure and ground state.", "r²SCAN+U can choose the wrong magnetic order, or give one to a crystal that really has none."], "caution": "The crystal's structure or ground state is in some doubt; see the notes after the results.", "structure": {"cell": {"a": 7.46, "b": 5.604, "c": 5.297}, "sites": [["Ca", "2a", 0, 0.1918, 0], ["Y", "2a", 0, 0.6742, 0.4674], ["Fe", "4b", 0.2495, 0.2397, 0.4827], ["O", "2a", 0, 0.2733, 0.572], ["O", "2a", 0, 0.7771, 0.8839], ["O", "4b", 0.1983, 0.9361, 0.2888], ["O", "4b", 0.2049, 0.4475, 0.1989]], "relaxed_in": "r²SCAN+U (U = 2.5 eV on Fe)", "starting_structure": "a guess, made by putting other elements into another crystal's structure, and relaxing or resizing it with learned potentials"}, "values": {"band_gap_eV": 1.14, "gap_type": "indirect", "valence_top_at": "zone-boundary point k = (0, 0, 0.5)", "conduction_bottom_at": "zone-boundary point k = (0.5, 0.5, 0.5)", "least_direct_gap_eV": 1.43, "least_direct_gap_at": "near k = (0.5, 0.23, 0.27)", "sizes_of_the_largest_moments_within_atomic_spheres_μB": {"Fe": 3.93}}, "ground_state": {"method": "r²SCAN+U", "program": "dft", "energy_above_hull_meV_per_atom": 5, "band_gap_eV": 0.33, "magnetic_order": "antiferromagnetic"}, "notes_on_the_results": {"notes": ["The remaining notes are on the crystal's structure and ground state.", "A distortion to a lower symmetry strains the crystal by up to 0.8% and shifts atoms by up to 0.07 Å, which is averaged out in the structure that is given."]}, "run_times": {"this_property": ["HSE06 single point with band energies (20 atoms, 32 k-points, bands at 3 k-points, spin-polarised): 80 s on 16 vCPUs (AMD EPYC)."]}}